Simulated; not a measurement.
{"formula": "HfTi3N2", "space_group": "Amm2", "property": "electric field gradients and quadrupole couplings", "method": {"name": "r²SCAN", "program": "dft", "known_error": "In our tests on 74 crystals, 83 quadrupole couplings of various elements lay typically 10% from the measured ones, and within 25% four times in five, though small ones can be far off."}, "notes": ["The gradients are for atoms at rest. Vzz is the tensor's principal value of largest size. A coupling is the size of eQVzz/h, for the isotope's tabulated quadrupole moment Q (Stone, IAEA, INDC(NDS)-0833, 2021). A site's number counts its element's sites in the structure's order.", "Spin–orbit coupling is left out, which can move the gradients at and beside Hf. In our tests it moved some heavy elements' by next to nothing, and Bi's in Bi₂Se₃ by over half."], "caution": "Some of these results are doubtful; see the notes after them.", "values": {"sites": {"Hf": {"Vzz_1e21_V_per_m2": 21.2, "asymmetry": 0.48, "isotope": "177Hf", "quadrupole_coupling_size_MHz": 1730, "highest_NQR_line_MHz": 362}, "Ti1": {"Vzz_1e21_V_per_m2": 4.52, "asymmetry": 0.89, "isotope": "49Ti", "quadrupole_coupling_size_MHz": 27.0, "highest_NQR_line_MHz": 5.29}, "Ti2": {"Vzz_1e21_V_per_m2": 5.16, "asymmetry": 0.62, "isotope": "49Ti", "quadrupole_coupling_size_MHz": 30.8, "highest_NQR_line_MHz": 6.33}, "N1": {"Vzz_1e21_V_per_m2": 0.46, "asymmetry": 0.61, "Vzz_axis": "along b", "isotope": "14N", "quadrupole_coupling_size_MHz": 0.228, "highest_NQR_line_MHz": 0.206}, "N2": {"Vzz_1e21_V_per_m2": 0.19, "asymmetry": 0.78, "Vzz_axis": "along c", "isotope": "14N", "quadrupole_coupling_size_MHz": 0.094, "highest_NQR_line_MHz": 0.089}}}, "structure": {"cell": {"a": 3.086, "b": 6.994, "c": 7.258}, "sites": [["Hf", "2a", 0, 0, 0], ["Ti", "2a", 0, 0, 0.4114], ["Ti", "4e", 0.5, 0.2008, 0.7064], ["N", "2a", 0, 0, 0.698], ["N", "2b", 0.5, 0, 0.2186]], "relaxed_in": "r²SCAN", "starting_structure": "a calculated one from the Open Quantum Materials Database"}, "ground_state": {"method": "r²SCAN", "program": "dft", "energy_above_hull_meV_per_atom": 30, "magnetic_order": "none"}, "notes_on_the_results": {"notes": ["By Löwdin's projections, N1's p orbital along the axis of Vzz holds 1.41 electrons, and the two across it 1.42 each on average; N2's p orbital along the axis of Vzz holds 1.41 electrons, and the two across it 1.42 each on average. These counts move charge from anions to cations, so they compare only between sites with like neighbours, and to about 0.03 electron. In our tests an imbalance of under 0.2 electron followed the gradient poorly.", "At Hf, Ti1 and Ti2, a coarser mesh of k-points may change the gradient by up to a quarter, or by 0.04 × 10²¹ V/m² where it is small.", "Where the asymmetry is near 1, Vzz's sign and axis say little."]}, "run_times": {"this_property": ["r²SCAN single point with electric field gradients (6 atoms, 4,864 k-points): 25 s on 16 vCPUs (AMD EPYC).", "r²SCAN single point with electric field gradients (6 atoms, 2,268 k-points): 35 s on 4 vCPUs (AMD EPYC).", "r²SCAN single point (6 atoms, 1,100 k-points): 32 s on 4 vCPUs (Intel Xeon).", "Together these used 11 vCPU-minutes."]}}